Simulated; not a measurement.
{"formula": "InGaBi2", "space_group": "C2/m", "property": "one free layer's structure and bands, and the energy to peel it off the crystal", "method": {"name": "r²SCAN+rVV10", "program": "dft", "known_error": "In our tests its exfoliation energies lay within the wide scatter of measurements for three crystals and 35% under the one measurement for a fourth, and of gapless layers only graphene has been compared, whose work function it put 0.3 eV too low."}, "notes": ["The layer's values leave out spin–orbit coupling.", "The layer was relaxed with about 14 Å of vacuum between its images, keeping its symmetry, and wasn't tested for distortions or unstable vibrations. Its cell is converged to about 0.3% by its stress, with any steps made between relaxations in fixed cells.", "The space group and the ground state are the bulk crystal's, as are the sizes of the errors in the later notes, though their warnings about the method hold for the layer too."], "caution": "Some of these results are doubtful; see the notes after them.", "values": {"exfoliation_energy_meV_per_Å2": 45.2, "exfoliation_energy_meV_per_atom": 105, "layer_band_gap_eV": 0.0, "layer_states_at_fermi_level_per_eV_per_atom": 0.31, "layer_work_function_eV": 4.34, "layer_magnetic_order": "none", "layer_thickness_between_outermost_nuclei_Å": 9.81, "layer_strain_when_freed_percent": {"least": -1.5, "greatest": -0.9}, "layer_spacing_in_the_crystal_Å": 11.93, "shortest_contact_between_layers_Å": 3.5}, "structure": {"free_layer": {"layer_group_in_its_standard_setting": "c2/m11", "cell": {"a": 4.34, "b": 4.34, "gamma": 104.77}, "columns": ["element", "x", "y", "height_Å"], "atoms": [["In", 0.9077, 0.0923, -2.468], ["In", 0.0923, 0.9077, 2.468], ["Ga", 0.5417, 0.4583, -3.791], ["Ga", 0.4583, 0.5417, 3.791], ["Bi", 0.1671, 0.8329, -4.904], ["Bi", 0.3444, 0.6556, -1.09], ["Bi", 0.6556, 0.3444, 1.09], ["Bi", 0.8329, 0.1671, 4.904]], "relaxed_in": "r²SCAN+rVV10"}, "bulk_crystal": {"cell": {"a": 6.937, "b": 5.379, "c": 11.933, "beta": 91.9}, "sites": [["In", "4i", 0.0824, 0, 0.2967], ["Ga", "4i", 0.4347, 0, 0.1884], ["Bi", "4i", 0.1971, 0, 0.9104], ["Bi", "4i", 0.3422, 0, 0.5885]], "relaxed_in": "r²SCAN+rVV10", "starting_structure": "a calculated one from the Alexandria database"}}, "ground_state": {"method": "r²SCAN+rVV10", "program": "dft", "energy_above_hull_meV_per_atom": 78, "magnetic_order": "none"}, "notes_on_the_results": {"notes": ["The shortest contact between the crystal's layers is Bi–Bi, which may be partly a chemical bond, unlike those in the van der Waals crystals of our tests.", "The remaining notes are on the crystal's structure and ground state.", "Spin–orbit coupling takes the ground state's density of states at the Fermi level from 0.32 to 0.40 per eV per atom."]}, "run_times": {"this_property": ["r²SCAN+rVV10 single point, 8 runs (8 atoms): from 9 s (169 k-points, cell with vacuum) to 37 s (1,014 k-points) on 16 vCPUs (AMD EPYC), summing to 2.9 min.", "r²SCAN+rVV10 relaxation in a fixed cell, 4 runs (8 atoms, 169 k-points, cell with vacuum): from 18 s (5 steps) to 20 s (7 steps) on 16 vCPUs (AMD EPYC), summing to 76 s.", "r²SCAN+rVV10 single point with band energies (8 atoms, 169 k-points, bands at 182 k-points, cell with vacuum): 16 s on 16 vCPUs (AMD EPYC).", "Together these used 70 vCPU-minutes."]}}